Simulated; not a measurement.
{"formula": "La3Ir2Ge7", "space_group": "Cmmm", "property": "relaxed structure and formation energy", "method": {"name": "r²SCAN", "program": "dft", "known_error": "On alloys and other crystals with few anions or none in our tests, it missed measured formation enthalpies by 0.05 eV per atom and volumes by 1.5% on average. Its competing phases and elements may have used any of our builds. Put on one zero, their energies agreed within 0.13 meV per atom in nine of ten, but about one magnetic run in fifty ended in another state."}, "notes": ["A learned potential took the relaxation's first steps, and DFT finished it. No distortion of lower symmetry was looked for, except any that an order of spins or orbitals brings, so the crystal may be unstable against one.", "The values with spin–orbit coupling rest on a further run, with no atom moved. All the others leave it out.", "The hull is built from a list of measured and predicted phases of these elements, in the same method. Most of those were relaxed by a learned potential and then loosely by DFT, which in a few left the potential's cell as it was.", "In our tests the cohesive energies of 22 transition metals missed by 0.4 eV per atom on average, and a compound carries its elements' errors in proportion.", "The states at the Fermi level are averaged over about 0.1 eV.", "A label such as La1 counts that element's sites, in the structure's order.", "The formation energy is relative to double hcp La, fcc Ir and diamond Ge.", "Our list of phases has no other structure of this formula, so none was compared."], "values": {"formation_energy_eV_per_atom": -0.749, "energy_above_hull_meV_per_atom": 70, "cohesive_energy_eV_per_atom": 5.18, "band_gap_eV": 0.0, "states_at_fermi_level_per_eV_per_atom": 0.51, "unenhanced_sommerfeld_coefficient_mJ_per_K2_per_mol_of_atoms": 1.2, "density_g_per_cm3": 8.56, "volume_Å3_per_atom": 21.18, "magnetic_order": "none", "formation_energy_with_spin_orbit_eV_per_atom": -0.746, "band_gap_with_spin_orbit_eV": 0.0, "states_at_fermi_level_with_spin_orbit_per_eV_per_atom": 0.51, "dimensions_of_bonding": 3, "is_polar": false, "nearest_neighbours_Å": {"Ir–Ge": 2.44, "La–Ge": 3.11}, "neighbours": {"La1": "12 Ge (4 at 3.11 and 8 at 3.15 Å) and 2 Ir at 3.38 Å", "La2": "10 Ge at 3.28 to 3.37 Å and 4 Ir at 3.42 Å", "Ir": "5 Ge (1 at 2.44, 2 at 2.47 and 2 at 2.48 Å) and 5 La (1 at 3.38 and 4 at 3.42 Å)", "Ge1": "4 La at 3.11 Å and 8 Ge at 3.15 Å [cuboctahedron]", "Ge2": "1 Ir at 2.44 Å, 2 Ge at 2.64 Å and 6 La (4 at 3.28 and 2 at 3.33 Å)", "Ge3 and Ge4": "2 Ir at 2.47 to 2.48 Å (126° apart), 6 Ge at 3.11 to 3.15 Å and 4 La at 3.15 to 3.37 Å"}, "lowest_mixture_of_other_formulas": [{"formula": "LaIrGe3", "space_group": "I4mm", "share_of_atoms": 0.556, "formation_energy_eV_per_atom": -0.774, "structure_is_from": "the Materials Project"}, {"formula": "La3Ge5", "space_group": "Fdd2", "share_of_atoms": 0.222, "formation_energy_eV_per_atom": -0.855, "structure_is_from": "the Materials Project"}, {"formula": "LaIrGe2", "space_group": "Cmcm", "share_of_atoms": 0.222, "formation_energy_eV_per_atom": -0.896, "structure_is_by_analogy": true}], "energy_above_that_mixture_meV_per_atom": 70}, "structure": {"cell": {"a": 4.391, "b": 26.215, "c": 4.415}, "sites": [["La", "2a", 0, 0, 0], ["La", "4j", 0, 0.3171, 0.5], ["Ir", "4i", 0, 0.1289, 0], ["Ge", "2c", 0.5, 0, 0.5], ["Ge", "4i", 0, 0.2221, 0], ["Ge", "4i", 0, 0.4141, 0], ["Ge", "4j", 0, 0.086, 0.5]], "relaxed_in": "r²SCAN", "before_relaxation": {"source": "a guess, made by putting other elements into a known structure and scaling its cell", "space_group": "Cmmm", "cell": {"a": 4.33, "b": 26.351, "c": 4.382}, "sites": [["La", "2a", 0, 0, 0], ["La", "4j", 0, 0.3173, 0.5], ["Ir", "4i", 0, 0.1292, 0], ["Ge", "2c", 0.5, 0, 0.5], ["Ge", "4i", 0, 0.222, 0], ["Ge", "4i", 0, 0.414, 0], ["Ge", "4j", 0, 0.086, 0.5]]}}, "notes_on_the_results": {"notes": ["The relaxed crystal is itself among the listed phases, one from Alexandria.", "No lower state came from starting with parallel or opposed spins."]}, "run_times": {"relaxation_and_ground_state": ["The learned potential PET-MAD, first guess at the structure, which DFT may not use (12 atoms): 9 s on 4 vCPUs (AMD EPYC).", "r²SCAN single point, 8 runs (12 atoms): from 13 s (120 k-points, light settings) to 35 s (120 k-points, spin-polarised, light settings) on 4 vCPUs (Intel Xeon), summing to 3.0 min.", "r²SCAN single point, 6 runs: from 13 s (12 atoms, 495 k-points) to 28 s (24 atoms, 100 k-points, spin-polarised, light settings) on 16 vCPUs, summing to 1.8 min.", "r²SCAN relaxation, 2 runs (12 atoms, 5 steps): 12 s (243 k-points) and 26 s (495 k-points) on 16 vCPUs (AMD EPYC).", "r²SCAN single point with band energies (12 atoms, 243 k-points, bands at 182 k-points): 15 s on 16 vCPUs (AMD EPYC).", "r²SCAN single point with density of states (12 atoms, 100 k-points, 800-point k-mesh for the density of states): 16 s on 16 vCPUs (AMD EPYC).", "r²SCAN+SOC single point with density of states (12 atoms, 100 k-points, 800-point k-mesh for the density of states): 42 s on 16 vCPUs (AMD EPYC).", "Together these used 71 vCPU-minutes."]}}